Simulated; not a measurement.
{"formula": "La4Ni3O10", "space_group": "Cmce", "property": "the elastic constants, and the bulk, shear and Young's moduli, in HSE06", "method": {"name": "small strains in HSE06, starting from the crystal as relaxed in HSE06", "program": "dft", "run_in": "HSE06", "as_run": ["There are no elastic constants in HSE06. A strained cell's energy doesn't fit a stress that is linear in the strain, as happens near an instability. That was in r²SCAN at HSE06's lattice, where the cells are first relaxed, so none was run in HSE06."], "in_general": "The crystal is relaxed in HSE06, with D3 dispersion if its ground state is in HSE06+D3 or has layers, chains or molecules, and strained slightly along each independent direction, in its magnetic order. Each cell's atoms are relaxed on a coarse k-mesh, and r²SCAN's change of stress on a fine one corrects for that, except in magnetic, correlated or nearly gapless insulators. The moduli are Hill's means at 0 K. The DFT code relaxes the crystal and each strained cell's atoms, and gives the stresses. Our own scripts combine them and fit the constants."}, "values": {"bulk_modulus_in_HSE06_in_GPa": null, "shear_modulus_in_HSE06_in_GPa": null, "Young's_modulus_in_HSE06_in_GPa": null}, "structure": {"cell": {"a": 5.403, "b": 27.854, "c": 5.508}, "sites": [["La", "8f", 0, 0.0683, 0.4972], ["La", "8f", 0, 0.1989, 0.4883], ["Ni", "4a", 0, 0, 0], ["Ni", "8f", 0, 0.1386, 0.998], ["O", "8e", 0.25, 0.0114, 0.25], ["O", "8e", 0.25, 0.1317, 0.25], ["O", "8e", 0.25, 0.3535, 0.25], ["O", "8f", 0, 0.0656, 0.9316], ["O", "8f", 0, 0.217, 0.049]], "relaxed_in": "HSE06", "starting_structure": "a measured one from the Crystallography Open Database"}, "notes_on_the_results": {"notes": ["There are no elastic constants in HSE06. A strained cell's energy doesn't fit a stress that is linear in the strain, as happens near an instability. That was in r²SCAN at HSE06's lattice, where the cells are first relaxed, so none was run in HSE06."]}, "run_times": {"this_calculation": ["r²SCAN relaxation in a fixed cell for the elastic constants, 6 runs (34 atoms, 648 k-points, spin-polarised): from 21 min (8 steps) to 1.7 h (9 steps) on 16 vCPUs, summing to 6.0 h.", "r²SCAN relaxation in a fixed cell for the elastic constants (34 atoms, 648 k-points, spin-polarised, 16 steps): 27 min on 32 vCPUs (AMD EPYC).", "Together these used 111 vCPU-hours."]}}